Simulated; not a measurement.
{"formula": "Cs2U2W2O13", "space_group": "P-1", "property": "elastic stiffness", "method": {"name": "r²SCAN, from the stresses under strains of about 1% with the atoms relaxed, at 0 K", "program": "dft", "known_error": "In our tests of r²SCAN on semiconductors and insulators without moments, the bulk modulus was typically 6% from the measured one (167 crystals), and the shear modulus 4%, mostly too high (57)."}, "notes": ["The constants are the independent ones, in Voigt's notation, with x along a and y in the plane of a and b.", "The first three moduli are a polycrystal's, as Hill's means of Reuss's and Voigt's bounds, and they give the sound speeds and the Debye temperature. The hydrostatic bulk modulus is a single crystal's, in the limit of zero pressure. The minimum conductivity is Cahill's estimate of what vibrations alone would carry in the same solid fully disordered, at high temperature, and isn't the crystal's.", "An elastically stable crystal can still have unstable vibrations.", "The values leave out spin–orbit coupling.", "The remaining notes are on the crystal's structure and ground state.", "Where empty 5f levels set the gap, that in r²SCAN can be far narrower than a hybrid functional's, and we haven't tested it against measurement.", "With spin–orbit coupling a gap in r²SCAN is usually too narrow, so it needn't be nearer the real one than the gap without."], "caution": "Some of these results are doubtful; see the notes after them.", "structure": {"cell": {"a": 7.773, "b": 9.614, "c": 10.308, "alpha": 90.79, "beta": 94.33, "gamma": 109}, "sites": [["Cs", "2i", 0.0831, 0.377, 0.3187], ["Cs", "2i", 0.0922, 0.876, 0.1433], ["U", "2i", 0.4904, 0.6864, 0.9281], ["U", "2i", 0.502, 0.8142, 0.5741], ["W", "2i", 0.355, 0.4009, 0.7042], ["W", "2i", 0.3643, 0.0309, 0.7856], ["O", "2i", 0.1322, 0.3972, 0.666], ["O", "2i", 0.1503, 0.9229, 0.8286], ["O", "2i", 0.246, 0.62, 0.9277], ["O", "2i", 0.2605, 0.7399, 0.5303], ["O", "2i", 0.2563, 0.1161, 0.3814], ["O", "2i", 0.2641, 0.2411, 0.0727], ["O", "2i", 0.2859, 0.1951, 0.7454], ["O", "2i", 0.4456, 0.0438, 0.6143], ["O", "2i", 0.4674, 0.8731, 0.7915], ["O", "2i", 0.4609, 0.4324, 0.8807], ["O", "2i", 0.4612, 0.3629, 0.5655], ["O", "2i", 0.4724, 0.6097, 0.7048], ["O", "2i", 0.4858, 0.8668, 0.0791]], "relaxed_in": "r²SCAN", "starting_structure": "a measured one from the Crystallography Open Database"}, "values": {"bulk_modulus_GPa": 34.5, "shear_modulus_GPa": 17.2, "young_modulus_GPa": 44.3, "poisson_ratio": 0.29, "elastically_stable": true, "elastic_constants_GPa": {"C11": 36.7, "C12": 22.8, "C13": 16.6, "C22": 95.7, "C23": 43.8, "C33": 93.1, "C44": 39.3, "C55": 9.9, "C66": 16.2, "C14": 1.6, "C15": -2.8, "C16": -5.1, "C24": -4.2, "C25": -1.9, "C26": -26.1, "C34": 0.0, "C35": -7.8, "C36": -9.1, "C45": -10.0, "C46": -1.8, "C56": 0.4}, "density_g_per_cm3": 6.03, "hydrostatic_bulk_modulus_GPa": 25.4, "bulk_modulus_bounds_GPa": [25.4, 43.5], "shear_modulus_bounds_GPa": [11.9, 22.6], "universal_anisotropy_index": 5.2, "bulk_over_shear_modulus": 2.0, "young_moduli_along_x_y_z_GPa": [30.3, 39.6, 66.1], "linear_compressibilities_along_x_y_z_per_TPa": [23.1, 10.4, 5.98], "longitudinal_sound_speed_km_per_s": 3.09, "transverse_sound_speed_km_per_s": 1.69, "mean_sound_speed_km_per_s": 1.88, "debye_temperature_K": 210, "minimum_lattice_thermal_conductivity_W_per_m_K": 0.5}, "ground_state": {"method": "r²SCAN", "program": "dft", "energy_above_hull_meV_per_atom": 0, "magnetic_order": "none"}, "notes_on_the_results": {"notes": ["The crystal is so anisotropic that its polycrystal's moduli are only a rough guide.", "The remaining notes are on the crystal's structure and ground state.", "The ground state's band edges weren't searched for again with spin–orbit coupling, so its gap with that may be too wide."]}, "run_times": {"this_property": ["r²SCAN relaxation in a fixed cell for the elastic constants, 13 runs (38 atoms, 36 k-points): from 47 s (6 steps) to 3.4 min (7 steps) on 16 vCPUs, summing to 20 min."]}}